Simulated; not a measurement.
{"formula": "Cs2BiSb2", "space_group": "Fmmm", "property": "Mössbauer parameters", "of": {"nucleus": "121Sb"}, "method": {"name": "r²SCAN+rVV10", "program": "dft", "known_error": "In our tests its isomer shifts missed 16 measured ones by 0.5 mm/s on average, and its quadrupole couplings missed 83 measured ones of various elements, three of them Sb's, by 10% in the median."}, "notes": ["The parameters are for atoms at rest. Velocities are for the γ ray of 37.13 keV. The coupling is eQVzz, for the ground level's tabulated quadrupole moment Q of −543 mb (Stone, IAEA, INDC(NDS)-0833, 2021).", "The isomer shift is against InSb, from the density at the nucleus by a straight line that is fitted to the measured shifts of 16 sites. In our tests that line put InSb itself at +0.47 mm/s, and not at zero. How well it ranks similar crystals hasn't been tested.", "Spin–orbit coupling is left out, which can move the gradients at and beside Bi and Sb. In our tests it moved some heavy elements' by next to nothing, and Bi's in Bi₂Se₃ by over half.", "The remaining notes are on the crystal's structure and ground state.", "Without spin–orbit coupling, the gap in r²SCAN+rVV10 of a compound of Pb, Bi or Po can be far wider than the real one, as it is in PbTe and Bi₂Te₃."], "values": {"sites": {"Sb": {"isomer_shift_mm_per_s": -1.03, "quadrupole_coupling_mm_per_s": 12.41, "Vzz_1e21_V_per_m2": -28.3, "asymmetry": 0.49, "Vzz_axis": "along b"}}}, "structure": {"cell": {"a": 9.906, "b": 11.638, "c": 16.482}, "sites": [["Cs", "8f", 0.25, 0.25, 0.25], ["Cs", "8h", 0, 0.2508, 0], ["Bi", "8i", 0, 0, 0.3273], ["Sb", "16n", 0.2494, 0, 0.416]], "relaxed_in": "r²SCAN+rVV10", "starting_structure": "a calculated one, made by putting other elements into a structure from the Materials Project or the Crystallography Open Database and relaxing it with the learned potential PET-OMat"}, "ground_state": {"method": "r²SCAN+rVV10", "program": "dft", "energy_above_hull_meV_per_atom": 30, "magnetic_order": "none"}, "notes_on_the_results": {"notes": ["By Löwdin's projections, Sb's valence shell holds 1.68 s and 3.42 p electrons, of which the p orbital along the axis of Vzz holds 1.37 electrons, and the two across it 1.03 each on average. These counts move charge from anions to cations, so they compare only between sites with like neighbours, and to about 0.03 electron. In our tests such counts followed large changes of a gradient, but not always those of about 10%. In a few test crystals an s electron was worth about −19 mm/s of shift, and a p electron +1."]}, "run_times": {"this_property": ["r²SCAN+rVV10 single point with electric field gradients (10 atoms, 96 k-points): 43 s on 4 vCPUs (Intel Xeon).", "r²SCAN+rVV10 single point (10 atoms, 96 k-points): 54 s on 4 vCPUs (Intel Xeon).", "Together these used 6.5 vCPU-minutes."]}}